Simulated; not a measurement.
{"formula": "Li2BaSbH", "space_group": "Cmcm", "property": "orbital make-up of the electronic states", "method": {"name": "r²SCAN, with Löwdin's projections of the states", "program": "our DFT code", "known_error": "In our tests on 61 crystals, our DFT code and VASP agreed within 0.05 eV on a centre and 1 point on a share nine times in ten, but another choice of orbitals often changes a share by 10 to 60% of itself, and typically moves a centre by 0.1 eV, or by 0.3 for an early metal's d and 0.7 for a metal's p."}, "notes": ["Our DFT code projects the states on free atoms' orbitals, made orthogonal by Löwdin's method, and our own script averages over energy, so counts and shares are approximate.", "A shell's centre is the mean energy of the middle 80% of its filled states, over all its element's atoms, and its marks are the means around their 10% and 90% points. Its count includes its share of the bonds, so a formally empty shell has one too.", "Energies are from the valence-band top, and states are counted down to −12 eV, or −17 for Ba 5p, Sb 5s and Sb 5p. A shell may have gaps between its marks, so its centre is a mean and needn't be a level. Weight in a distant band can pull a mark far out, and the centre too.", "The shares of the highest filled and the lowest empty state are means over any states that are degenerate with them. Those within 0.3 eV can differ, since a flatter band nearby can outweigh that state.", "The rest of the states lies in shells that aren't named, such as most elements' outer s, or in no orbital, as between the atoms. Most metals' empty p shells aren't projected on, so their neighbours' counts and shares take in part of that weight.", "The empty d shell of Ba is projected on for the shares, and not for the counts.", "The d shell of Ba is wide enough to take in part of the neighbours' states, so its weight in the filled states can be too high.", "These states are calculated without spin–orbit coupling, which would split Ba 5p and Sb 5p."], "caution": "The crystal's structure or ground state is in some doubt; see the notes after the results.", "values": {"filled_shells": {"Ba 5p": {"electrons_per_atom": 6.0, "centre_eV": -14.05, "lower_mark_eV": -14.3, "upper_mark_eV": -13.9}, "Sb 5s": {"electrons_per_atom": 1.7, "centre_eV": -8.58, "lower_mark_eV": -8.9, "upper_mark_eV": -7.9}, "Sb 5p": {"electrons_per_atom": 5.0, "centre_eV": -1.69, "lower_mark_eV": -2.8, "upper_mark_eV": -1.0}, "H 1s": {"electrons_per_atom": 1.6, "centre_eV": -3.68, "lower_mark_eV": -4.1, "upper_mark_eV": -2.1}}, "shares_within_0.3_eV_of_the_valence_band_top_percent": {"Sb 5p": 87, "Ba 5d": 7, "H 1s": 2, "the rest": 4}, "shares_within_0.3_eV_of_the_conduction_band_bottom_percent": {"Ba 5d": 79, "Sb 5p": 2, "H 1s": 1, "the rest": 17}, "shares_of_the_highest_filled_state_percent": {"Sb 5p": 92, "H 1s": 3, "Ba 5d": 2, "the rest": 3}, "shares_of_the_lowest_empty_state_percent": {"Ba 5d": 86, "Sb 5p": 1, "the rest": 13}}, "structure": {"cell": {"a": 4.709, "b": 12.188, "c": 7.538}, "sites": [["Li", "8f", 0, 0.1553, 0.0617], ["Ba", "4c", 0, 0.4253, 0.25], ["Sb", "4c", 0, 0.7072, 0.25], ["H", "4a", 0, 0, 0]], "relaxed_in": "r²SCAN", "starting_structure": "a calculated one from the Alexandria database"}, "ground_state": {"method": "r²SCAN", "program": "our DFT code", "energy_above_hull_meV_per_atom": 29, "magnetic_order": "none"}, "notes_on_the_results": {"notes": ["The highest energy at which Ba 5p holds most of the states is −13.88 eV, and the next band begins 4.70 eV above that.", "The remaining notes are on the crystal's structure and ground state.", "Without spin–orbit coupling, a narrow gap in r²SCAN of a compound of Sb, Te, Hg or Tl can be too wide as well as too narrow."]}, "run_times": {"this_property": ["Our DFT code, r²SCAN single point with density of states, 2 runs (10 atoms, 144 k-points, 1,352-point k-mesh for the density of states): 25 to 49 s each on 16 vCPUs (Intel Xeon).", "Of these, the runs added for the analysis of the shells (methods run: r²SCAN) used 6.7 vCPU-minutes.", "Of these, the runs added for the analysis of the band edges (methods run: r²SCAN) used 13 vCPU-minutes.", "A calculation may also rest on runs that weren't added for it."]}}